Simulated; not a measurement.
{"material": "amorphous La₂O₃", "defect": "Yb in place of La", "method": "These results are calculated by density functional theory, in the hybrid HSE06 unless a key names another functional. The film is modelled by 6 periodic cells, with no surface, which were chosen from 9 for a low energy and a wide gap. First the learned potential PET-MAD-S 1.6 quenched them from the melt at about 400 K/ps, with springs to keep hot anions from pairing. r²SCAN then aged each by keeping whichever of over 100 local disturbances lowered it, and r²SCAN+rVV10 relaxed it to zero stress. Plain r²SCAN then relaxed its atoms once more. Each site is a random La atom of a cell. The film only relaxes about the defect, and isn't melted or annealed with it, so an impurity that was there during growth may be bonded otherwise. Our plane-wave PAW DFT code relaxed each charge at fixed volume and spin, first in r²SCAN (500 eV) from distorted starts and from the neighbouring charges' structures, and then in HSE06 (450 eV) from the best of those, at Γ. Spin–orbit coupling and zero-point motion are left out. Charged cells have Kumagai and Oba's correction, and vertical levels that of Gake et al., both in our own code, with the film's dielectric constants from perturbation theory in r²SCAN, at Γ in one to three of its cells.", "known_error": "In our tests, mostly on vacancies, H and main-group guests in oxides and nitrides, a site's thermodynamic level in HSE06 moved by 0.05 eV in VASP at the same structures (root mean square), by 0.2 in a cell four times as large, and by 0.2 with 60% more starts, which moved a mean of six sites by 0.1. Most hardly moved, and a few by 1 eV or more. Those starts moved HSE06's vertical levels by 0.4 eV, and formation energies in both HSE06 and r²SCAN by 0.2, apart from two sites in Si₃N₄. Where we compared them, HSE06's gaps of such cells lay from about 1.5 eV under measured ones (SiO₂ and AlN) to about 1 over (Nb₂O₅), so whether a level near an edge is in a real film's gap isn't settled.", "check_against_measurements": "In HSE06, eleven vertical levels in amorphous oxides were 0.9 eV from measured absorption, photoemission and detrapping energies (root mean square), which misses our bar of 0.6, though an absorption also has the attraction that these leave out. The error in a change was 1.2 eV, against 2.1 for predicting none. HSE06's thermodynamic levels in two silicate glasses failed against redox potentials in melts: under 80% of pairs were in order, and changes were worse than predicting none. A melt compensates each charge and these cells don't, and the errors follow the defect's charge, by about 1 eV for each unit.", "warnings": ["Where a relaxed state has an unpaired hole on the film's anions, its spin was only tried parallel to the 4f shell's."], "definitions": "A level is the Fermi level at which two relaxed charges are equal in energy, whatever barrier lies between them. A vertical level keeps the atoms of its first charge, and has no attraction between electron and hole. Each method's edges are its own highest filled and lowest empty levels of the same cell with nothing added. They can be tail states, and they and the film's own traps can lie on the miscoordinated atoms that a fast quench leaves. U is the level at which a charge gains an electron less that at which it loses one. It is given only at sites where every carrier is on or beside the defect, and the spin on the Yb changes in both steps with no bond between anions made or broken, so its mean needn't be the difference of the mean levels. A carrier counts as spread if under about half of it lies in a sphere of 15 atoms' volume. So small a cell can't hold a shallow, hydrogen-like state. A state with no unpaired electron is spin-restricted. Each method has its own state of each charge, which is the lowest that it found, except that one with a spread carrier has to be 0.7 eV lower to count, and one with a carrier trapped elsewhere 0.5 eV. Charges that weren't tried can be lower, as the film itself can trap further carriers. A bond is any contact within 0.45 Å of the covalent radii's sum that no third atom bridges at over 80°. Formation energies have the Fermi level at the method's own valence edge, and exchange atoms with fcc Yb and double hcp La. They leave out what the glass itself gained, where undoing the defect shows a gain. If the Yb held all the change, its formal valence would be the charge plus 3. An atom's spin or share is that in its Voronoi cell.", "charges_tried": ["+1", "0", "−1"], "site": "5 of 6", "place_angstrom": [8.09, 5.39, 10.48], "bonds_of_the_La_that_was_there_in_r2scan": "O at 2.27, O at 2.36, O at 2.40, O at 2.45, O at 2.59, O at 2.64 Å", "the_host_cells_atoms_by_number_of_bonds_in_r2scan": {"La": {"5": 8, "6": 17, "7": 15, "8": 2}, "O": {"3": 3, "4": 47, "5": 12, "6": 1}}, "structure_before_relaxing_made_from_the_r2scan_host": {"lattice_angstrom": [[12.421, 0.421, 0.186], [0.425, 12.312, 0.241], [0.185, 0.238, 12.143]], "positions_angstrom": {"La1": [4.16, 7.69, 5.84], "La2": [9.65, 11.9, 9.86], "La3": [10.95, 7.91, 4.19], "La4": [7.41, 8.99, 4.88], "La5": [1.46, 9.87, 4.12], "La6": [0.98, 8.54, 7.6], "La7": [1.62, 6.64, 2.17], "La8": [3.49, 9.17, 10.96], "La9": [10.35, 8.55, 9.67], "La10": [2.48, 11.75, 0.96], "La11": [3.89, 10.97, 7.68], "La12": [0.43, 1.17, 6.45], "La13": [2.88, 1.97, 9.9], "La14": [11.09, 0.85, 3.43], "La15": [5.96, 11.67, 10.76], "La16": [8.38, 11.49, 2.75], "La17": [4.83, 6.02, 12.04], "La18": [8.47, 5.75, 6.68], "La19": [6.52, 2.39, 9.13], "La20": [6.88, 8.6, 8.55], "La21": [10.77, 6.17, 0.32], "La22": [4.8, 8.68, 2.32], "La23": [4.47, 5.54, 8.35], "La24": [11.04, 4.44, 4.1], "La25": [4.81, 12.5, 3.65], "La26": [1.34, 4.95, 6.2], "La27": [11.62, 10.38, 1.04], "La28": [1.58, 5.58, 10.2], "La29": [1.01, 11.6, 9.94], "La30": [7.2, 2.44, 3.92], "La31": [7.65, 8.65, 12.23], "La32": [7.83, 6.08, 2.73], "La33": [10.48, 10.85, 6.29], "La34": [9.29, 2.31, 6.63], "La35": [1.57, 3.12, 1.08], "La36": [11.13, 4.41, 8.86], "La37": [4.08, 2.4, 6.28], "La38": [5.24, 2.47, 0.69], "La39": [7.07, 12.0, 6.69], "La40": [11.02, 2.14, 12.18], "La41": [4.62, 4.96, 3.65], "O42": [3.0, 7.71, 3.79], "O43": [6.21, 4.19, 10.94], "O44": [0.93, 1.55, 11.61], "O45": [8.65, 6.51, 12.48], "O46": [6.22, 6.57, 7.38], "O47": [10.91, 5.13, 6.61], "O48": [0.17, 11.58, 5.33], "O49": [8.94, 6.93, 8.77], "O50": [10.26, 6.12, 2.58], "O51": [5.58, 9.43, 6.55], "O52": [8.47, 3.92, 8.38], "O53": [4.4, 3.28, 8.46], "O54": [2.92, 3.92, 11.28], "O55": [3.86, 4.99, 5.91], "O56": [12.84, 6.0, 4.26], "O57": [6.54, 7.21, 10.6], "O58": [2.16, 9.82, 9.03], "O59": [6.74, 2.1, 6.32], "O60": [6.37, 0.97, 2.03], "O61": [1.81, 2.81, 5.64], "O62": [5.86, 7.16, 4.21], "O63": [1.36, 10.24, 11.85], "O64": [5.23, 9.75, 0.22], "O65": [5.13, 9.86, 9.39], "O66": [8.86, 0.67, 4.42], "O67": [4.46, 12.48, 5.9], "O68": [12.52, 8.84, 2.68], "O69": [11.47, 10.37, 8.65], "O70": [3.43, 11.86, 10.85], "O71": [0.65, 5.27, 0.39], "O72": [5.96, 6.87, 1.39], "O73": [3.56, 6.82, 10.21], "O74": [2.58, 9.47, 6.21], "O75": [9.76, 10.01, 4.17], "O76": [1.96, 0.55, 8.1], "O77": [4.83, 2.62, 4.08], "O78": [1.05, 4.01, 8.54], "O79": [11.15, 2.11, 8.19], "O80": [6.52, 4.14, 2.39], "O81": [6.75, 11.35, 4.43], "O82": [8.04, 13.15, 10.68], "O83": [10.39, 4.28, 11.19], "O84": [0.61, 11.32, 2.32], "O85": [4.95, 1.61, 10.93], "O86": [12.11, 9.07, 5.85], "O87": [11.63, 2.87, 2.13], "O88": [8.2, 9.97, 10.22], "O89": [8.64, 4.17, 4.69], "O90": [7.45, 9.22, 2.36], "O91": [10.29, 12.47, 1.75], "O92": [10.29, 8.6, -0.15], "O93": [3.28, 4.7, 1.86], "O94": [2.38, 6.64, 7.57], "O95": [11.16, 2.42, 5.19], "O96": [3.21, 1.4, 1.52], "O97": [11.44, 12.35, 11.29], "O98": [5.79, 12.6, 8.54], "O99": [9.22, 12.53, 7.67], "O100": [3.27, 7.61, 0.82], "O101": [3.46, 10.71, 2.91], "O102": [8.82, 7.14, 4.86], "O103": [11.84, 6.82, 9.96], "O104": [8.43, 9.8, 6.94], "Yb105": [8.09, 5.39, 10.48]}}, "gap_in_hse06_ev": 4.7, "gap_in_r2scan_ev": 3.69, "levels": [{"charges": "+1/0", "above_valence_edge_in_hse06_ev": 0.63, "below_conduction_edge_in_hse06_ev": 4.06, "above_valence_edge_in_r2scan_ev": 0.07, "notes_on_hse06": ["Here the spin changes on the atoms beside the Yb, and hardly on the Yb itself."]}, {"charges": "0/−1", "above_valence_edge_in_hse06_ev": 4.02, "below_conduction_edge_in_hse06_ev": 0.67, "above_valence_edge_in_r2scan_ev": 2.73}], "vertical_levels": [{"from_charge": "+1", "to_charge": "0", "above_valence_edge_in_hse06_ev": 2.27, "below_conduction_edge_in_hse06_ev": 2.43}, {"from_charge": "0", "to_charge": "−1", "above_valence_edge_in_hse06_ev": 5.17, "below_conduction_edge_in_hse06_ev": -0.48, "notes_on_hse06": ["Here it lies within the conduction band."]}, {"from_charge": "−1", "to_charge": "0", "above_valence_edge_in_hse06_ev": 2.73, "below_conduction_edge_in_hse06_ev": 1.96}], "states_in_hse06": [{"charge": "+1", "unpaired_electrons": 2, "carriers": "on or beside the defect", "lowest_of_the_charges_tried_at_fermi_levels": "below 0.63 eV", "formation_energy_in_r2scan_ev": 0.66, "correction_included_in_hse06_ev": 0.03, "bonds_of_the_added_Yb": "O at 2.16, O at 2.16, O at 2.29, O at 2.34, O at 2.35, O at 2.35 Å", "atoms_with_most_spin": [{"atom": "Yb105", "spin": 0.98}, {"atom": "O57", "spin": 0.71, "from_the_added_atom_angstrom": 2.4, "bonds": "Yb at 2.35, La at 2.55, La at 2.58, La at 2.66 Å"}, {"atom": "O45", "spin": 0.25, "from_the_added_atom_angstrom": 2.2, "bonds": "Yb at 2.16, La at 2.35, La at 2.36, La at 3.01 Å"}], "other_minima": [{"uncorrected_energy_over_this_in_hse06_ev": 0.1, "unpaired_electrons": 2, "carriers": "some trapped elsewhere in the film"}], "unpaired_electrons_tried_in_either_method": [2], "starts": {"HSE06": 3, "r²SCAN": 9}, "failed_starts_in_either_method": {"It passed its time limit.": 1}, "largest_force_ev_per_angstrom": 0.04, "relaxed_positions_of_atoms_that_moved_over_0.15_angstrom": {"La9": [10.3, 8.43, 9.76], "La31": [7.74, 8.77, 12.29], "O43": [6.44, 4.16, 10.99], "O45": [8.6, 6.59, 12.03], "O49": [8.98, 6.76, 8.83], "O50": [10.1, 6.09, 2.53], "O57": [6.71, 7.08, 10.63], "O69": [11.35, 10.18, 8.6], "O73": [3.76, 6.77, 10.21], "O83": [10.18, 4.29, 11.12], "Yb105": [8.19, 5.27, 10.37]}}, {"charge": "0", "unpaired_electrons": 1, "carriers": "on or beside the defect", "lowest_of_the_charges_tried_at_fermi_levels": "above 0.63 eV and below 4.02 eV", "formation_energy_in_r2scan_ev": 0.73, "bonds_of_the_added_Yb": "O at 2.16, O at 2.17, O at 2.21, O at 2.27, O at 2.55, O at 2.62 Å", "atoms_with_most_spin": [{"atom": "Yb105", "spin": 0.99}], "unpaired_electrons_tried_in_either_method": [1], "starts": {"HSE06": 1, "r²SCAN": 9}, "largest_force_ev_per_angstrom": 0.035, "relaxed_positions_of_atoms_that_moved_over_0.15_angstrom": {"La19": [6.58, 2.47, 9.24], "O43": [6.42, 4.18, 11.05], "O45": [8.63, 6.47, 12.33], "O49": [8.96, 6.82, 8.88], "O69": [11.38, 10.24, 8.59]}}, {"charge": "−1", "unpaired_electrons": 0, "carriers": "on or beside the defect", "lowest_of_the_charges_tried_at_fermi_levels": "above 4.02 eV", "formation_energy_in_r2scan_ev": 3.46, "correction_included_in_hse06_ev": 0.09, "bonds_of_the_added_Yb": "O at 2.27, O at 2.30, O at 2.37, O at 2.43, O at 2.70, O at 2.83 Å", "unpaired_electrons_tried_in_either_method": [0], "starts": {"HSE06": 1, "r²SCAN": 10}, "largest_force_ev_per_angstrom": 0.031, "relaxed_positions_of_atoms_that_moved_over_0.15_angstrom": {"La19": [6.57, 2.52, 9.27]}}]}